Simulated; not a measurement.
{"material": "amorphous SiO₂/largely crystalline HfO₂ with an oxide layer of 75% Ge and 25% Po", "family": "dipole layers between amorphous silica and largely crystalline hafnia", "design": {"dopant": "Po", "codopant": "Ge", "share": 75}, "added_cations_1e14_per_cm2": {"Ge": 5.44, "Po": 1.81}, "method": "Learned potentials made this structure. NEP89 quenched the two films, and PET-MAD relaxed them, and then, with every mass set to 25 u, melted the middle of the stack at 5000 K, held it at 3200 K for 4.5 ps, cooled it to 1400 K in 9 ps and then to 100 K, and relaxed it. r²SCAN at 500 eV (PAW, Γ point, dipole correction) then relaxed it for up to 12 steps, towards 0.12 eV/Å. Atoms tagged 0 stayed where the potentials put them, and those tagged 2 moved as one body. The undoped stacks' and crystalline oxides' values were calculated beforehand in the DFT code, with the same PAW files. A threshold shift is the vacuum step of a blank, which is the same stack with a layer of HfO₂, less this stack's.", "check_against_measurements": "This method missed its check: for six elements, differences between mean shifts were 0.32 V off, where 0.25 was allowed and predicting no change gives 0.44. That supports a large change's direction, and not its size. The other quantities are unchecked. No measured shift was compared for Ge. No measured shift was compared for Po.", "limits": "There is no silicon channel, gate metal or fixed charge, and the layer was put at the interface by hand. The potentials have no explicit long-range electrostatics. PET-MAD's energies favour large dipoles more than r²SCAN's do, so it probably exaggerates differences between layers. The slab's free faces can set its gap. The melt's height is fixed by an assumed volume for each oxide, which the added thickness mostly repeats.", "note": "This is one small glass. Its step scatters from glass to glass by 0.6 to 1.2 V, depending on the layer, so only the mean of many is a prediction. A state's shares are as the DFT code divides it among the atoms, and another division would give other shares.", "zero_of_the_shifts": "The blank only adds HfO₂ to HfO₂, which should shift nothing, yet its vacuum step lies 0.26 ± 0.05 V from that of the stack with no layer, for an unknown cause. So the zero of these shifts is unsure by about that much, and those from the blank were mostly more negative than the measured ones.", "threshold_shift_of_all_cells_V": {"mean": -0.609, "standard_error": 0.074, "cells": 126, "mean_from_the_stack_with_no_layer": -0.348}, "r2SCAN": {"vacuum_step_hafnia_less_silica_eV": 0.047, "slab_gap_eV": 3.26, "highest_filled_state_shares": {"O": 0.93, "Si": 0.0, "Hf": 0.06, "Ge": 0.01, "Po": 0.0}, "lowest_empty_state_shares": {"O": 0.47, "Si": 0.0, "Hf": 0.03, "Ge": 0.01, "Po": 0.48}, "threshold_shift_V": -1.743, "largest_force_left_eV_per_angstrom": 0.057, "dopants": {"Ge": {"effective_coordination_number": 4.43, "oxygen_bond_angstrom": 1.812, "share_of_its_oxygens_on_Si": 0.0, "share_of_its_oxygens_on_Hf": 0.82}, "Po": {"effective_coordination_number": 2.97, "oxygen_bond_angstrom": 1.991, "share_of_its_oxygens_on_Si": 0.0, "share_of_its_oxygens_on_Hf": 0.6}}, "Si_O_Si_bridges": 47, "oxygens_on_one_Si": 2, "O_O_bonds": 0}, "structure_from_the_learned_potentials": {"cell_angstrom": [10.5, 10.5, 29.0], "elements": "O O O O O Si Si O O O O O O O Si O O Si O O O Si Si Si Si O O Si O O O Si O Si O O O O O O O Si O O O Si O Si O O Si Si O O Si O Si O O Si Si O O O Si O Si O O Si O Si O O O O Hf Hf O Hf Hf O O O O O O O O Hf O O Hf Hf O Hf O Hf Hf O O O Hf O Hf Hf O Hf O Hf O O O O Hf O Hf Hf O Hf O Hf O Hf O O O O O O O O O O O O O O O Hf Hf Hf O O O Ge Po Ge O O Ge Po O O O O Ge O O O O Ge O O O Ge O O", "tags": "000100001100000111100001011101001111100100100110101111101101001110011110211212212211111222212122211111211222112122121222111211122212112221212112111111111111111111111111", "positions_angstrom": [[8.595, 2.858, 5.081], [7.49, 2.323, 7.392], [4.572, 2.184, 7.676], [4.363, 6.554, 12.008], [8.938, 7.068, 8.333], [7.246, 3.088, 5.983], [4.482, 1.883, 6.087], [7.182, 4.684, 6.265], [7.822, 3.118, 11.675], [4.825, 0.152, 9.295], [0.291, 10.341, 7.746], [3.583, 8.041, 5.63], [9.866, 8.601, 6.04], [5.073, 6.066, 6.194], [10.054, 2.414, 5.684], [10.056, 4.591, 11.412], [1.803, 5.917, 11.909], [4.866, 1.75, 9.162], [3.708, 2.395, 10.096], [5.875, 2.416, 5.403], [7.478, 7.368, 6.231], [3.532, 6.531, 6.234], [8.811, 2.454, 8.314], [4.613, 8.156, 11.743], [6.568, 6.095, 6.768], [8.855, 3.718, 9.265], [2.425, 10.031, 10.304], [3.784, 2.441, 11.703], [2.935, 6.519, 7.754], [3.375, 5.114, 9.914], [10.207, 0.818, 5.346], [3.209, 9.513, 6.217], [8.707, 9.298, 15.624], [9.082, 8.437, 11.1], [1.054, 9.871, 12.69], [2.85, 1.264, 12.277], [8.997, 1.148, 9.226], [2.65, 5.409, 5.42], [6.499, 6.269, 8.389], [6.286, 2.25, 9.761], [4.184, 0.282, 5.842], [2.167, 3.931, 5.961], [0.947, 5.741, 9.433], [8.343, 9.506, 7.858], [10.048, 2.59, 7.294], [7.71, 6.7, 9.386], [5.345, 2.163, 12.174], [9.527, 10.202, 8.756], [7.775, 5.554, 10.529], [0.786, 3.398, 5.258], [3.302, 5.411, 11.523], [2.401, 10.21, 11.939], [9.88, 9.44, 10.122], [4.381, 8.305, 10.125], [0.463, 5.878, 10.994], [2.064, 4.099, 7.595], [3.65, 9.541, 9.342], [3.535, 9.141, 12.485], [1.741, 9.798, 5.622], [8.624, 4.208, 10.772], [8.673, 8.107, 7.064], [3.147, 9.31, 7.82], [10.073, 7.185, 11.309], [6.013, 8.701, 12.38], [7.124, 9.875, 12.711], [3.262, 2.797, 5.556], [2.335, 5.307, 8.666], [7.692, 8.021, 10.339], [7.208, 0.466, 11.5], [6.729, 1.982, 11.296], [8.623, 9.098, 12.554], [0.245, 10.005, 6.156], [3.945, 2.686, 23.852], [5.154, 2.705, 20.286], [0.843, 9.52, 16.008], [1.503, 2.685, 23.912], [6.334, 9.694, 18.563], [2.652, 4.435, 23.487], [9.153, 7.934, 21.898], [9.075, 0.805, 19.73], [0.064, 6.184, 22.388], [9.193, 9.69, 23.848], [10.237, 6.255, 20.239], [2.282, 5.609, 20.197], [6.212, 9.997, 16.502], [5.349, 7.876, 18.428], [7.809, 0.758, 18.034], [9.193, 2.689, 23.851], [6.751, 2.687, 23.905], [2.652, 0.934, 23.486], [6.432, 0.937, 22.087], [5.343, 4.408, 18.322], [7.898, 4.436, 23.479], [3.838, 4.545, 19.718], [1.503, 9.683, 23.911], [0.066, 2.686, 22.382], [9.155, 0.943, 21.894], [10.35, 9.611, 14.294], [8.12, 0.791, 15.848], [2.454, 0.447, 19.23], [7.738, 4.31, 18.071], [7.95, 2.635, 19.93], [2.652, 7.933, 23.488], [9.482, 0.831, 14.38], [9.369, 7.696, 16.565], [5.314, 6.187, 22.378], [6.428, 4.437, 22.088], [7.899, 7.936, 23.48], [4.871, 6.299, 20.293], [1.534, 9.551, 17.878], [3.905, 0.937, 21.9], [2.787, 2.719, 19.742], [6.752, 6.187, 23.904], [3.945, 9.689, 23.858], [8.94, 8.037, 19.836], [3.904, 7.941, 21.901], [8.923, 4.543, 19.686], [7.902, 0.937, 23.478], [1.18, 0.936, 22.096], [0.068, 9.684, 22.381], [7.855, 8.193, 18.022], [6.521, 2.719, 18.49], [9.209, 2.44, 16.485], [5.314, 2.686, 22.379], [2.93, 5.394, 17.828], [7.774, 6.23, 19.701], [0.024, 2.5, 20.119], [1.178, 4.437, 22.101], [1.505, 6.184, 23.919], [3.948, 6.187, 23.855], [7.686, 9.725, 20.09], [6.753, 9.687, 23.906], [0.396, 4.446, 15.266], [10.378, 7.327, 14.501], [9.15, 4.442, 21.896], [3.901, 4.441, 21.898], [9.193, 6.186, 23.859], [10.434, 8.144, 18.381], [1.18, 7.931, 22.099], [1.22, 6.332, 18.765], [5.314, 9.688, 22.382], [6.704, 6.149, 17.794], [4.856, 9.577, 20.222], [6.43, 7.938, 22.089], [3.851, 3.698, 15.866], [3.754, 5.441, 16.275], [5.275, 2.781, 14.816], [0.995, 6.105, 15.146], [3.382, 9.625, 16.959], [5.171, 0.99, 18.583], [3.963, 1.249, 19.905], [4.598, 9.662, 15.389], [8.114, 6.254, 16.396], [1.434, 2.746, 17.384], [0.172, 0.608, 18.332], [5.301, 6.184, 16.217], [4.17, 7.903, 19.836], [4.119, 1.128, 14.941], [6.809, 0.155, 14.081], [10.356, 4.687, 18.184], [0.816, 6.744, 16.757], [1.311, 1.95, 18.958], [2.75, 6.106, 14.931], [3.516, 3.952, 12.25], [6.515, 2.278, 16.305], [10.487, 3.551, 16.745], [10.219, 9.671, 20.372], [2.534, 8.051, 19.089]]}, "structure_after_r2SCAN": {"cell_angstrom": [10.5, 10.5, 29.0], "elements": "O O O O O Si Si O O O O O O O Si O O Si O O O Si Si Si Si O O Si O O O Si O Si O O O O O O O Si O O O Si O Si O O Si Si O O Si O Si O O Si Si O O O Si O Si O O Si O Si O O O O Hf Hf O Hf Hf O O O O O O O O Hf O O Hf Hf O Hf O Hf Hf O O O Hf O Hf Hf O Hf O Hf O O O O Hf O Hf Hf O Hf O Hf O Hf O O O O O O O O O O O O O O O Hf Hf Hf O O O Ge Po Ge O O Ge Po O O O O Ge O O O O Ge O O O Ge O O", "tags": "000100001100000111100001011101001111100100100110101111101101001110011110211212212211111222212122211111211222112122121222111211122212112221212112111111111111111111111111", "positions_angstrom": [[8.595, 2.858, 5.081], [7.49, 2.323, 7.392], [4.572, 2.184, 7.676], [4.395, 6.451, 11.978], [8.938, 7.068, 8.333], [7.246, 3.088, 5.983], [4.482, 1.883, 6.087], [7.182, 4.684, 6.265], [7.856, 3.058, 11.634], [4.835, 0.098, 9.276], [0.291, 10.341, 7.746], [3.583, 8.041, 5.63], [9.866, 8.601, 6.04], [5.073, 6.066, 6.194], [10.054, 2.414, 5.684], [10.07, 4.568, 11.404], [1.822, 5.904, 11.869], [4.862, 1.698, 9.156], [3.69, 2.296, 10.101], [5.875, 2.416, 5.403], [7.478, 7.368, 6.231], [3.532, 6.531, 6.234], [8.811, 2.454, 8.314], [4.627, 8.05, 11.702], [6.568, 6.095, 6.768], [8.857, 3.728, 9.248], [2.448, 9.98, 10.354], [3.787, 2.37, 11.706], [2.935, 6.519, 7.754], [3.381, 5.07, 9.89], [10.207, 0.818, 5.346], [3.209, 9.513, 6.217], [8.656, 8.696, 15.542], [9.098, 8.405, 11.057], [1.088, 9.671, 12.754], [2.949, 1.138, 12.356], [8.997, 1.147, 9.224], [2.65, 5.409, 5.42], [6.499, 6.269, 8.389], [6.287, 2.189, 9.753], [4.184, 0.282, 5.842], [2.167, 3.931, 5.961], [0.942, 5.722, 9.414], [8.343, 9.506, 7.858], [10.048, 2.59, 7.294], [7.716, 6.68, 9.38], [5.363, 2.171, 12.157], [9.527, 10.202, 8.756], [7.789, 5.541, 10.527], [0.786, 3.398, 5.258], [3.301, 5.333, 11.506], [2.42, 10.085, 12.009], [9.889, 9.443, 10.116], [4.371, 8.235, 10.093], [0.477, 5.852, 10.978], [2.064, 4.099, 7.595], [3.646, 9.501, 9.353], [3.557, 8.992, 12.485], [1.741, 9.798, 5.622], [8.633, 4.187, 10.77], [8.673, 8.107, 7.064], [3.147, 9.31, 7.82], [10.098, 7.168, 11.254], [6.032, 8.59, 12.311], [7.133, 9.746, 12.68], [3.262, 2.797, 5.556], [2.335, 5.307, 8.666], [7.7, 8.014, 10.302], [7.184, 0.413, 11.533], [6.735, 1.938, 11.293], [8.627, 8.993, 12.518], [0.245, 10.005, 6.156], [3.676, 1.907, 23.755], [4.902, 1.93, 20.179], [0.917, 8.818, 15.997], [1.234, 1.907, 23.815], [6.044, 8.92, 18.431], [2.383, 3.656, 23.39], [8.883, 7.156, 21.801], [8.8, 0.035, 19.636], [-0.205, 5.405, 22.291], [8.924, 8.911, 23.751], [9.958, 5.496, 20.142], [1.942, 4.683, 20.062], [5.824, 8.937, 16.338], [5.121, 7.08, 18.445], [7.556, -0.054, 17.905], [8.923, 1.91, 23.753], [6.482, 1.908, 23.808], [2.382, 0.156, 23.388], [6.163, 0.158, 21.99], [5.033, 3.632, 18.146], [7.629, 3.658, 23.382], [3.572, 3.759, 19.608], [1.234, 8.904, 23.814], [-0.203, 1.908, 22.285], [8.886, 0.164, 21.797], [10.399, 9.082, 14.352], [8.063, 0.205, 15.844], [2.127, -0.326, 19.228], [7.435, 3.593, 18.012], [7.703, 1.855, 19.792], [2.382, 7.155, 23.391], [9.632, 0.302, 14.595], [9.081, 6.966, 16.435], [5.045, 5.408, 22.281], [6.159, 3.658, 21.991], [7.63, 7.157, 23.383], [4.552, 5.497, 20.212], [1.208, 8.76, 17.998], [3.635, 0.158, 21.803], [2.554, 1.927, 19.596], [6.483, 5.409, 23.806], [3.676, 8.91, 23.76], [8.648, 7.257, 19.741], [3.634, 7.162, 21.804], [8.654, 3.778, 19.598], [7.632, 0.158, 23.38], [0.911, 0.157, 21.999], [-0.202, 8.906, 22.284], [7.588, 7.419, 17.892], [6.226, 1.977, 18.393], [8.889, 1.916, 16.489], [5.045, 1.908, 22.282], [2.652, 4.612, 17.702], [7.496, 5.484, 19.609], [-0.228, 1.753, 20.021], [0.909, 3.659, 22.004], [1.236, 5.406, 23.821], [3.678, 5.408, 23.757], [7.42, 8.95, 19.969], [6.484, 8.909, 23.809], [0.195, 3.762, 15.15], [10.25, 6.709, 14.374], [8.88, 3.664, 21.798], [3.632, 3.662, 21.801], [8.924, 5.407, 23.762], [10.122, 7.376, 18.273], [0.911, 7.152, 22.002], [0.947, 5.533, 18.679], [5.044, 8.909, 22.285], [6.451, 5.411, 17.684], [4.559, 8.844, 20.125], [6.161, 7.159, 21.992], [3.648, 2.948, 15.606], [3.532, 4.628, 16.183], [4.852, 1.544, 14.844], [0.788, 5.435, 15.05], [3.187, 8.661, 17.337], [4.888, 0.218, 18.47], [3.696, 0.436, 19.822], [4.053, 8.486, 15.618], [7.836, 5.523, 16.234], [1.191, 1.994, 17.26], [-0.133, -0.102, 18.201], [4.966, 5.589, 16.169], [3.887, 7.134, 19.803], [3.645, -0.02, 15.199], [6.852, -0.041, 14.084], [10.092, 3.941, 18.097], [0.507, 5.997, 16.668], [1.04, 1.212, 18.849], [2.543, 5.44, 14.885], [3.434, 3.868, 12.207], [6.223, 1.471, 16.288], [10.294, 2.881, 16.636], [10.0, 8.9, 20.233], [2.201, 7.223, 19.177]]}, "run_times": ["melt and quench of 2 cells with the learned potential PET-MAD, 64 runs (168 atoms): 3,401 to 5,595 s each on 4 vCPUs (AMD EPYC, Intel Xeon).", "r²SCAN relaxation, 128 runs (168 atoms): 415 to 2,333 s each on 16 vCPUs (AMD EPYC, Intel Xeon).", "HSE06 single point, 4 runs (168 atoms): 967 to 1,011 s each on 16 vCPUs (AMD EPYC)."]}